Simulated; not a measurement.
{"formula": "ZrNi3Ga2", "space_group": "P6_3/mmc", "property": "electric field gradients and quadrupole couplings", "method": {"name": "r²SCAN", "program": "our DFT code", "known_error": "In our tests on 74 crystals, none a known magnet or with a U, 83 quadrupole couplings lay typically 10% from the measured ones, but small ones can be far off, and in four salts with nearly degenerate d orbitals Fe's Mössbauer splittings were mostly 1.6 to 3 times too large."}, "notes": ["The gradients are for atoms at rest. Vzz is the tensor's principal value of largest size. A coupling is the size of eQVzz/h, for the isotope's tabulated quadrupole moment Q (Stone, IAEA, INDC(NDS)-0833, 2021). A site's number counts its element's sites in the structure's order.", "The gradients are those of the magnetic state, whose order, uneven filling of the orbitals or slight distortion can give a site a gradient or an asymmetry that the structure's symmetry forbids. Where it makes a site's atoms differ, the largest is given. An NQR line leaves out the hyperfine field of that order, which would split it."], "caution": "Some of these results are doubtful; see the notes after them.", "values": {"sites": {"Zr": {"Vzz_1e21_V_per_m2": -5.24, "asymmetry": 0.0, "isotope": "91Zr", "quadrupole_coupling_size_MHz": 22.3, "highest_NQR_line_MHz": 6.68}, "Ni1": {"Vzz_1e21_V_per_m2": null}, "Ni2": {"Vzz_1e21_V_per_m2": -2.58, "asymmetry": 0.0, "isotope": "61Ni", "quadrupole_coupling_size_MHz": 10.1, "highest_NQR_line_MHz": 5.06}, "Ga": {"Vzz_1e21_V_per_m2": 4.73, "asymmetry": 0.0, "Vzz_axis": "along c (towards a neighbouring Ni)", "isotope": "69Ga", "quadrupole_coupling_size_MHz": 19.6, "highest_NQR_line_MHz": 9.78}}}, "structure": {"cell": {"a": 4.044, "c": 11.487}, "sites": [["Zr", "2b", 0, 0, 0.25], ["Ni", "2a", 0, 0, 0], ["Ni", "4f", "1/3", "2/3", 0.1334], ["Ga", "4f", "1/3", "2/3", 0.5815]], "relaxed_in": "r²SCAN", "starting_structure": "a calculated one from the Open Quantum Materials Database"}, "ground_state": {"method": "r²SCAN", "program": "our DFT code", "energy_above_hull_meV_per_atom": 1, "magnetic_order": "antiferromagnetic", "kind_of_order_is_decided_in_this_method": false}, "notes_on_the_results": {"notes": ["In 10²¹ V/m², Vzz comes out as −0.06 (asymmetry 0.00) at Ni1. That isn't given as a value, since it changes much with the k-points.", "By Löwdin's projections, Ga's p orbital along the axis of Vzz holds 0.81 electrons, and the two across it 0.91 each on average. These counts move charge from anions to cations, so they compare only between sites with like neighbours, and to about 0.03 electron. In our tests an imbalance of under 0.2 electron followed the gradient poorly.", "The gradient at Ni2 is less sure than the known error says. In our repeats of gradients over 0.3 × 10²¹ V/m² that passed our other checks, our DFT code's and VASP's sizes differed by over a quarter at 17 of 48 sites of Ni and 12 of 44 of Ir, against 4% of all others.", "At Zr and Ni2, a coarser mesh of k-points may change the gradient by up to a quarter, or by 0.04 × 10²¹ V/m² where it is small.", "The remaining notes are on the crystal's structure and ground state.", "The magnetic order is undecided, since the lowest states are too close to rank with confidence. Only some starts reach its moments, and DFT often gives such a metal moments that the real one lacks, so this one's may not be real."]}, "run_times": {"this_property": ["Our DFT code, r²SCAN single point with electric field gradients, 2 runs (12 atoms, spin-polarised): 40 s (720 k-points) and 76 s (1,536 k-points) on 16 vCPUs (AMD EPYC).", "Our DFT code, r²SCAN single point (12 atoms, 720 k-points, spin-polarised): 46 s on 16 vCPUs (AMD EPYC).", "Together these used 43 vCPU-minutes."]}}